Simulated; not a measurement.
{"property": "XPS core-level shifts at a defect", "host": "rutile SnO₂", "formula": "SnO2", "space_group": "P4_2/mnm", "defect": "a vacancy of O", "symbol": "v_O(+2)", "charge": 2, "series": ["Core-level shifts of the host's atoms around native defects in rutile SnO₂"], "method": "Every value is calculated by DFT, and not measured, in the plane-wave PAW program VASP 6.6.1. The cell has 120 sites, on a lattice from r²SCAN in our DFT code, with one mean-value k-point, a cutoff of 410 eV and the PAW files O and Sn_d. The start is the lowest state of this charge in an earlier search of many sites, shapes and spins, in r²SCAN and HSE06. Its relaxation is in the meta-GGA r²SCAN, as a closed shell. That state's bonds, charges and core levels are used to choose at most three atoms, within 5.5 Å of the defect. On that structure, r²SCAN, the screened hybrid HSE06 and the GGA PBEsol give each one's binding energy as the difference of two total energies (ΔSCF), without and with a whole core hole. Its electron leaves the cell, the valence electrons relax, and the atoms and the other core electrons are held. The hole has no spin, and there is no spin–orbit coupling. Such an energy holds a constant of the PAW file, so only its shift is given, from a reference in the same supercell. Our own code aligns each cell with the perfect one by its far atoms' core levels, and takes out the potential of a charged defect's images, as Kumagai and Oba's point charges (Phys. Rev. B 89, 195205) in the crystal's calculated static permittivity. Bader charges are from critic2, with the smooth valence density summed in the whole density's basins, so they can differ from all-electron ones. The warm-ups start from neutral atoms' density, which in a charged cell draws a harmless warning from VASP's mixer (BRMIX).", "definitions": "A positive shift is to a higher binding energy. It's that between two peaks of one sample, with one Fermi level, in the limit of few defects. A defect that moves the Fermi level also moves all the peaks together, which isn't counted. A charged defect's own potential is counted, with no screening by free carriers or by a nearby defect of the other sign. The initial-state part is from the Kohn–Sham core level in the ground state, and the screening part is the rest, which is negative where the electrons screen the hole better than at the reference. The final state is the one that an SCF with a closed shell reached, and there are no satellites, widths or intensities. Few atoms lie beside a dilute defect, so a shift doesn't show that its peak could be seen. A small v is a vacancy.", "lab_check": "This method missed its lab check, whose mark was a mean miss of 25%. On 36 shifts of a host's atom with one or two known bonds changed, r²SCAN's mean miss was 0.63 eV, or 56% of the measured shifts' mean size (59% in HSE06 and 52% in PBEsol). Of the 34 that were measured at 0.3 eV or more, it gave 33 the right sign and 1 almost no shift, but it gave the smaller shift of Si–H in silicon the wrong sign. All are lines of O, C, Si, Ge or As, so no metal's line was checked, and none was measured at a lone defect in a bulk crystal. They are of the same bond at a surface, at an interface or in a film, where its strain, screening and charge differ. Our shift was too large in 13 of the 14 where our defect was charged (mostly O–H), and too small in 15 of the 22 where it was neutral. On 6 shifts between two forms of a guest, mostly in heavily doped or implanted samples, r²SCAN's mean miss was 2.55 eV (89%), with every sign right. Most of that miss is from two shifts in SiO₂ between forms of opposite charge, which it made about 2.5 times too large.", "known_error": "In our tests in r²SCAN, a cell about twice as large moved 35 shifts at 16 charged defects by a mean 0.02 eV (1.5% of their mean size) and at most 0.08, and 12 shifts at 6 neutral ones by a mean 0.04 eV (6%) and at most 0.15, at a deep defect in silicon. A cutoff of 600 eV with harder PAW files for the light elements moved 20 shifts by a mean 0.01 eV (0.7%). Like atoms' core levels in the perfect cells differ by up to 0.04 eV, and mostly by under 0.01, so a shift of under 0.1 eV means little. Searching 61 defects again, with three times the random moves, found a lower state at 7 of their 183 stable charges (4%).", "lines": [{"line": "Sn 3d", "atom": "Sn1", "which": "the Sn whose bonds the defect changes most, or one of several such, which is on or near a site of its own, 2.3 Å from the nearest part of the defect", "neighbours_in_r²SCAN": "5 O at 1.97 to 2.05 Å", "Bader_charge_in_r²SCAN_e": 2.48, "against": "the line of Sn in the perfect crystal", "shift_eV": {"r²SCAN": 1.16, "HSE06": 1.21, "PBEsol": 1.1}, "agreement_between_methods": "The three methods agree on the sign. They span 0.11 eV, or 10% of their mean size.", "parts_in_r²SCAN_eV": {"initial_state": 1.24, "screening": -0.08}, "alignment_and_images_included_in_r²SCAN_eV": 0.56, "reference_sites_in_r²SCAN": [{"neighbours": "6 O at 2.06 to 2.07 Å", "Bader_charge_e": 2.58}]}, {"line": "O 1s", "atom": "O4", "which": "of the O at and around the defect, the one with the largest initial-state shift, which is on or near a site of its own, 2.5 Å from the nearest part of the defect", "neighbours_in_r²SCAN": "3 Sn at 2.02 to 2.21 Å", "Bader_charge_in_r²SCAN_e": -1.25, "against": "the line of O in the perfect crystal", "shift_eV": {"r²SCAN": 1.27, "HSE06": 1.31, "PBEsol": 1.21}, "agreement_between_methods": "The three methods agree on the sign. They span 0.10 eV, or 8% of their mean size.", "parts_in_r²SCAN_eV": {"initial_state": 1.44, "screening": -0.17}, "alignment_and_images_included_in_r²SCAN_eV": 0.56, "reference_sites_in_r²SCAN": [{"neighbours": "3 Sn at 2.06 to 2.07 Å", "Bader_charge_e": -1.29}]}], "structure_in_r²SCAN": {"shape": "A 3-fold site of O is empty.", "largest_force_eV_per_Å": 0.03, "triplet_above_the_closed_shell_at_this_structure_and_k_point_eV": 2.26, "nearest_and_most_shifted_atoms": {"columns": "atom, x, y and z (Å from the defect's middle), Bader charge (e), and initial-state shift (eV; O 1s and Sn 3d) from its own site in the perfect crystal, or for one of the defect's own atoms from its reference", "rows": ["Sn1 1.054 -1.054 1.752 +2.48 +1.24", "Sn2 1.054 -1.054 -1.752 +2.48 +1.24", "Sn3 -1.646 1.641 0.000 +2.47 +1.14", "O4 1.768 -1.762 0.000 -1.25 +1.44", "O5 -2.303 0.485 1.544 -1.26 +0.99", "O6 -2.303 0.485 -1.544 -1.26 +0.99", "O7 -0.498 2.313 1.545 -1.26 +0.98", "O8 -0.498 2.313 -1.545 -1.26 +0.98", "O9 2.296 0.539 1.573 -1.27 +0.93", "O10 2.297 0.538 -1.573 -1.27 +0.93", "O11 -0.520 -2.319 1.577 -1.27 +0.92", "O12 -0.520 -2.319 -1.577 -1.27 +0.92", "O13 0.023 -0.026 3.191 -1.26 +0.76", "O14 0.023 -0.026 -3.192 -1.26 +0.76", "O15 -2.896 -1.876 0.000 -1.28 +0.58", "O16 1.855 2.916 0.000 -1.28 +0.52"]}, "primitive_cell_Å": ["0.0000 0.0000 3.2007", "4.7596 0.0000 0.0000", "0.0000 4.7596 0.0000"], "supercell_matrix": [[-2, 2, -1], [2, -1, -2], [-2, -2, 1]], "nearest_image_Å": 12.4}, "run_times": ["r²SCAN relaxation in VASP, with core levels and a triplet's single point (119 atoms): 641 s on 16 vCPUs (AMD EPYC).", "r²SCAN relaxation of the perfect cell in VASP, with core levels (120 atoms): 275 s on 16 vCPUs (AMD EPYC).", "r²SCAN single point in VASP, and its Bader charges in critic2, 2 runs (119 to 120 atoms): 169 to 226 s each on 16 vCPUs (AMD EPYC).", "r²SCAN single points without a core hole and with each, in VASP, from a semilocal warm-up, 3 runs (119 to 120 atoms): 376 to 567 s each on 16 vCPUs (AMD EPYC).", "HSE06 single point without a core hole, in VASP, from a semilocal warm-up, 2 runs (119 to 120 atoms): 670 to 693 s each on 16 vCPUs (AMD EPYC).", "HSE06 single point with a core hole, in VASP, from a semilocal warm-up, 4 runs (119 to 120 atoms): 831 to 1,626 s each on 16 vCPUs (AMD EPYC).", "PBEsol single points without a core hole and with each, in VASP, from a semilocal warm-up, 3 runs (119 to 120 atoms): 220 to 293 s each on 16 vCPUs (AMD EPYC).", "PBEsol single point without a core hole, in VASP, from a semilocal warm-up (120 atoms): 95 s on 16 vCPUs (Intel Xeon)."]}